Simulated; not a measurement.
{"formula": "BaSrMgZn", "space_group": "F-43m", "property": "orbital make-up of the electronic states", "method": {"name": "r²SCAN, with Löwdin's projections of the states", "program": "our DFT code", "known_error": "In our tests on 61 crystals, our DFT code and VASP agreed within 0.05 eV on a centre and 1 point on a share nine times in ten, but another choice of orbitals often changes a share by 10 to 60% of itself, and typically moves a centre by 0.1 eV, or by 0.3 for an early metal's d and 0.7 for a metal's p."}, "notes": ["Our DFT code projects the states on free atoms' orbitals, made orthogonal by Löwdin's method, and our own script averages over energy, so counts and shares are approximate.", "A shell's centre is the mean energy of the middle 80% of its filled states, over all its element's atoms, and its marks are the means around their 10% and 90% points. Its count includes its share of the bonds, so a formally empty shell has one too.", "In our tests against measurement (in arXiv:1505.05245 and arXiv:2007.11150), r²SCAN put the d states of Zn and Cd 1.6 to 3.2 eV too high.", "Energies are from the Fermi level, and states are counted down to −17 eV. A shell may have gaps between its marks, so its centre is a mean and needn't be a level. Weight in a distant band can pull a mark far out, and the centre too.", "Densities of states are of both spins, and are converged to about 5%, except beside narrow peaks and in dips. Those at the Fermi level are averaged over about 0.1 eV, so beside a steep edge they take in its tail.", "The rest of the states lies in shells that aren't named, such as most elements' outer s, or in no orbital, as between the atoms. Most metals' empty p shells aren't projected on, so their neighbours' counts and shares take in part of that weight.", "The empty d shells of Ba and Sr are projected on for the shares, and not for the counts.", "The d shells of Ba and Sr are wide enough to take in part of the neighbours' states, so their weight at the Fermi level can be too high.", "These states are calculated without spin–orbit coupling, which would split Ba 5p."], "values": {"filled_shells": {"Ba 5p": {"electrons_per_atom": 6.0, "centre_eV": -14.0, "lower_mark_eV": -14.0, "upper_mark_eV": -14.0}, "Zn 3d": {"electrons_per_atom": 10.0, "centre_eV": -7.08, "lower_mark_eV": -7.1, "upper_mark_eV": -7.0}}, "states_at_the_fermi_level_per_eV_per_atom": 0.8, "mean_states_per_eV_per_atom_in_ranges_from_the_fermi_level": {"−1.5 to 0 eV": 0.63, "−0.3 to 0 eV": 0.87, "0 to 0.3 eV": 0.8, "0 to 1.5 eV": 0.7}, "shares_at_the_fermi_level_percent": {"Ba 5d": 38, "Sr 4d": 26, "the rest": 36}, "states_at_the_fermi_level_per_eV_per_atom_of_its_element": {"Ba 5d": 1.23, "Sr 4d": 0.83, "Zn 3d": 0.005}}, "structure": {"cell": {"a": 8.28}, "sites": [["Ba", "4a", 0, 0, 0], ["Sr", "4b", 0.5, 0.5, 0.5], ["Mg", "4c", 0.25, 0.25, 0.25], ["Zn", "4d", 0.75, 0.75, 0.75]], "relaxed_in": "r²SCAN", "starting_structure": "a calculated one from the Alexandria database"}, "ground_state": {"method": "r²SCAN", "program": "our DFT code", "energy_above_hull_meV_per_atom": 87, "magnetic_order": "none"}, "notes_on_the_results": {"notes": ["Within 1.5 eV of the Fermi level the density of states, per eV and atom and averaged over about 0.1 eV, is highest (1.05) at −0.55 eV. It stays above half of that from −0.83 to +1.48 eV. Within 1.5 eV of the Fermi level it is lowest (0.23) at the lower end of that range."]}, "run_times": {"this_property": ["Our DFT code, r²SCAN single point with density of states, 2 runs (4 atoms, 8×8×8 k-mesh, 14×14×14 k-mesh for the density of states): 21 to 24 s each on 4 vCPUs (Intel Xeon).", "Of these, the runs added for the analysis of the shells (methods run: r²SCAN) used 84 vCPU-seconds.", "Of these, the runs added for the analysis of the Fermi level (methods run: r²SCAN) used 96 vCPU-seconds.", "A calculation may also rest on runs that weren't added for it."]}}